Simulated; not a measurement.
{"formula": "Cs2BaP2O6", "space_group": "R-3m", "property": "band gap under pressure", "method": {"name": "r²SCAN, from cells of slightly less and more volume with the shape and atoms relaxed, at 0 K", "program": "dft", "known_error": "In our tests of r²SCAN on nine mostly stiff crystals without moments, the gap's dE/d ln V was on average 1.0 eV from the measured one and its dE/dP 7 meV per GPa, though a soft crystal's error per GPa can be many times that."}, "notes": ["The remaining notes are on the crystal's structure and ground state.", "The gap in r²SCAN is typically 20 to 30% too narrow, by our tests."], "values": {"gap_slope_with_pressure_meV_per_GPa": 73.0, "gap_slope_with_log_volume_eV": -4.09, "least_direct_gap_slope_with_log_volume_eV": -4.18, "hydrostatic_bulk_modulus_GPa": 56.0}, "structure": {"cell": {"a": 6.33, "c": 18.273}, "sites": [["Cs", "6c", 0, 0, 0.2297], ["Ba", "3a", 0, 0, 0], ["P", "6c", 0, 0, 0.44], ["O", "18h", 0.1343, 0.8657, 0.5841]], "relaxed_in": "r²SCAN", "starting_structure": "a calculated one from the Alexandria database"}, "ground_state": {"method": "r²SCAN", "program": "dft", "energy_above_hull_meV_per_atom": 10, "band_gap_eV": 5.26, "magnetic_order": "none"}, "notes_on_the_results": {"notes": ["With 2% less and more volume (steps of 0.02 in ln V), and the shape and atoms relaxed, the pressure changes by +1.18 and −1.06 GPa, which is a bulk modulus of 56.0 GPa. Each 1% of volume changes a by 0.25% and c by 0.51%.", "The r²SCAN gap changes by +80 meV when squeezed and by −84 meV when stretched, so dE/d ln V is −4.09 eV and dE/dP is 73.0 meV per GPa.", "The least direct gap changes by +82 meV when squeezed and by −85 meV when stretched, so its dE/d ln V is −4.18 eV and its dE/dP is 74.6 meV per GPa."]}, "run_times": {"this_property": ["r²SCAN relaxation in a fixed cell, 7 runs (11 atoms, 200 k-points): from 6 s (3 steps) to 25 s (4 steps) on 16 vCPUs (Intel Xeon), summing to 75 s.", "r²SCAN single point with band energies, 3 runs (11 atoms, bands at 26 k-points): from 11 s to 14 s (both of those: 4×4×4 k-mesh) on 4 vCPUs (Intel Xeon), summing to 36 s.", "Together these used 22 vCPU-minutes."]}}